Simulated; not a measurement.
{"formula": "CrNbO4", "space_group": "Pbcn", "property": "refractive index and optical absorption", "method": {"name": "r²SCAN+U by independent particles, moved to HSE06's gap, without excitons, local fields, phonons or spin–orbit coupling", "program": "dft", "known_error": "We have no test on magnets, and in our tests on 54 other crystals with direct gaps over 1.2 eV, it missed the refractive index measured below the gap by 3% on average."}, "notes": ["In a magnet one shift for all transitions is crude, and those within an ion's own shell, which colour many such crystals, are missing.", "The onsets share the error of HSE06's gap. In our tests on 44 magnetic insulators of 3d metals, HSE06 missed the measured gap, mostly an edge of absorption, by 0.7 eV on average, and was usually too wide.", "Coordinates of k are in the reciprocal axes of the conventional cell.", "The remaining notes are on the crystal's structure and ground state.", "In our tests on oxides, the gap in r²SCAN with a U missed measured ones by 0.5 eV on average, and was about as often too wide as too narrow.", "r²SCAN+U can choose the wrong magnetic order, or give one to a crystal that really has none."], "structure": {"cell": {"a": 4.514, "b": 11.574, "c": 4.868}, "sites": [["Cr", "4c", 0, 0.0645, 0.25], ["Nb", "4c", 0, 0.3283, 0.25], ["O", "8d", 0.2289, 0.1899, 0.0768], ["O", "8d", 0.2425, 0.0612, 0.5836]], "relaxed_in": "r²SCAN+U (U = 1 eV on Cr)", "starting_structure": "a calculated one from the Materials Project"}, "values": {"refractive_index_at_long_wavelengths": 2.38, "electronic_permittivity": 5.68, "refractive_index_at_589_nm": 2.49, "refractive_index_at_589_nm_by_polarisation": {"along a": 2.53, "along b": 2.47, "along c": 2.46}, "birefringence_at_long_wavelengths": 0.051, "birefringence_at_589_nm": 0.067, "abbe_number": 17, "onset_of_direct_absorption_at_1_per_μm_eV": 3.55, "onset_above_band_gap_eV": 0.18, "onset_of_direct_absorption_at_10_per_μm_eV": 3.83, "direct_absorption_at_589_nm_per_μm": 0, "efficiency_of_an_ideal_solar_cell_0.5_μm_thick_by_direct_absorption_percent": 1.0}, "ground_state": {"method": "r²SCAN+U", "program": "dft", "energy_above_hull_meV_per_atom": 0, "magnetic_order": "antiferromagnetic"}, "notes_on_the_results": {"notes": ["Every transition is moved up by 1.23 eV, which makes the least direct gap 3.52 eV, as in HSE06. The band gap in HSE06 is 3.37 eV, and without phonons nothing is absorbed between the two.", "The transition across r²SCAN+U's least direct gap, at a point near k = (0.32, 0.5, 0.28), is weak: its Kane energy 2|p|²/m is 0.04 eV, as a mean over polarisations (0.02 along a, 0.02 along b and 0.08 along c). The first transition at that point whose mean Kane energy is 1 eV or more lies 1.73 eV higher.", "The polarisations' onsets lie close together: their spread, from where one reaches 1 per μm to where all do, is 0.04 eV.", "Up to 11 eV, the mean ε₂, smoothed by 0.1 eV, has peaks of 3.5 at 4.2 eV, 7.2 at 5.3 eV and 8.2 at 6.4 eV."]}, "run_times": {"this_property": ["HSE06 single point with band energies (24 atoms, 36 k-points, bands at 7 k-points, spin-polarised): 81 s on 16 vCPUs (AMD EPYC).", "r²SCAN+U single point with independent-particle optics (24 atoms, 168 k-points, 84-point k-mesh for the optics, 203 bands, k·p interpolation between the k-points, spin-polarised): 95 s on 16 vCPUs (AMD EPYC).", "r²SCAN+U single point with independent-particle optics (24 atoms, 168 k-points, 1 k-point for the optics, 73 empty bands, spin-polarised): 62 s on 16 vCPUs (AMD EPYC).", "Together these used 63 vCPU-minutes."]}}